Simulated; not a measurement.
{"formula": "Mg2ZnTe3", "space_group": "Cc", "property": "band gap under pressure", "method": {"name": "r²SCAN+rVV10, from cells of slightly less and more volume with the shape and atoms relaxed, at 0 K", "program": "dft", "known_error": "In our tests of r²SCAN on nine mostly stiff crystals without moments, the gap's dE/d ln V was on average 1.0 eV from the measured one and its dE/dP 7 meV per GPa, though a soft crystal's error per GPa can be many times that."}, "notes": ["The slopes leave out spin–orbit coupling, which can change them.", "The remaining notes are on the crystal's structure and ground state.", "The gap in r²SCAN+rVV10 is typically 20 to 30% too narrow, by our tests.", "With spin–orbit coupling a gap in r²SCAN+rVV10 is usually too narrow, so it needn't be nearer the real one than the gap without."], "values": {"gap_slope_with_pressure_meV_per_GPa": 111, "gap_slope_with_log_volume_eV": -4.71, "least_direct_gap_slope_with_log_volume_eV": -4.71, "hydrostatic_bulk_modulus_GPa": 42.6}, "structure": {"cell": {"a": 7.737, "b": 13.444, "c": 7.714, "beta": 109.17}, "sites": [["Mg", "4a", 0, 0.0841, 0], ["Mg", "4a", 0.0006, 0.253, 0.5006], ["Zn", "4a", 0.0012, 0.4199, 0.0014], ["Te", "4a", 0.3633, 0.4159, 0.1189], ["Te", "4a", 0.3799, 0.2421, 0.6199], ["Te", "4a", 0.3824, 0.077, 0.1364]], "relaxed_in": "r²SCAN+rVV10", "starting_structure": "a calculated one from the Alexandria database"}, "ground_state": {"method": "r²SCAN+rVV10", "program": "dft", "energy_above_hull_meV_per_atom": 14, "band_gap_eV": 2.6, "band_gap_with_spin_orbit_eV": 2.35, "magnetic_order": "none"}, "notes_on_the_results": {"notes": ["With 2% less and more volume (steps of 0.02 in ln V), and the shape and atoms relaxed, the pressure changes by +0.89 and −0.82 GPa, which is a bulk modulus of 42.6 GPa. Each 1% of volume changes a by 0.34%, b by 0.33% and c by 0.34%, and the angles too.", "The r²SCAN+rVV10 gap changes by +95 meV when squeezed and by −94 meV when stretched, so dE/d ln V is −4.71 eV and dE/dP is 110.6 meV per GPa.", "The gap stays direct, so the least direct gap has nearly the same slope."]}, "run_times": {"this_property": ["r²SCAN+rVV10 relaxation in a fixed cell, 7 runs (12 atoms, 5×5×5 k-mesh): from 18 s (2 steps) to 35 s (4 steps) on 16 vCPUs (AMD EPYC), summing to 3.2 min.", "r²SCAN+rVV10 single point with band energies, 3 runs (12 atoms, 3×3×3 k-mesh): from 12 s to 14 s (both of those: bands at 43 k-points) on 16 vCPUs (AMD EPYC), summing to 39 s.", "Together these used 61 vCPU-minutes."]}}